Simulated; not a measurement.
{"formula": "YCuSnTe2Se", "space_group": "Cmcm", "property": "orbital make-up of the electronic states", "method": {"name": "r²SCAN+rVV10, with Löwdin's projections of the states", "program": "our DFT code", "known_error": "In our tests on 61 crystals, our DFT code and VASP agreed within 0.05 eV on a centre and 1 point on a share nine times in ten, but another choice of orbitals often changes a share by 10 to 60% of itself, and typically moves a centre by 0.1 eV, or by 0.3 for an early metal's d and 0.7 for a metal's p."}, "notes": ["Our DFT code projects the states on free atoms' orbitals, made orthogonal by Löwdin's method, and our own script averages over energy, so counts and shares are approximate.", "A shell's centre is the mean energy of the middle 80% of its filled states, over all its element's atoms, and its marks are the means around their 10% and 90% points. Its count includes its share of the bonds, so a formally empty shell has one too.", "Energies are from the valence-band top, and states are counted down to −12 eV, or −17 for Y 4d, Sn 5s, Sn 5p, Te 5s, Te 5p and Se 4p. A shell may have gaps between its marks, so its centre is a mean and needn't be a level. Weight in a distant band can pull a mark far out, and the centre too.", "The shares of the highest filled and the lowest empty state are means over any states that are degenerate with them. Those within 0.3 eV can differ, since a flatter band nearby can outweigh that state.", "The rest of the states lies in shells that aren't named, such as most elements' outer s, or in no orbital, as between the atoms. Most metals' empty p shells aren't projected on, so their neighbours' counts and shares take in part of that weight.", "The d shell of Y is wide enough to take in part of the neighbours' states, so its weight in the filled states can be too high.", "These states are calculated without spin–orbit coupling, which would split Se 4p, Sn 5p and Te 5p.", "The remaining notes are on the crystal's structure and ground state.", "r²SCAN+rVV10 puts Cu's and Ag's filled d levels too high, so such a compound's gap is typically 0.6 to 1.1 eV too narrow, and can close.", "With spin–orbit coupling a gap in r²SCAN+rVV10 is usually too narrow, so it needn't be nearer the real one than the gap without."], "structure": {"cell": {"a": 4.182, "b": 14.206, "c": 10.54}, "sites": [["Y", "4a", 0, 0, 0], ["Cu", "4c", 0, 0.4765, 0.25], ["Sn", "4c", 0, 0.7398, 0.25], ["Te", "8f", 0, 0.3514, 0.067], ["Se", "4c", 0, 0.0752, 0.25]], "relaxed_in": "r²SCAN+rVV10", "starting_structure": "a calculated one from the Open Quantum Materials Database"}, "values": {"filled_shells": {"Y 4d": {"electrons_per_atom": 2.0, "centre_eV": null, "lower_mark_eV": null, "upper_mark_eV": -0.8}, "Cu 3d": {"electrons_per_atom": 9.8, "centre_eV": -2.17, "lower_mark_eV": -3.4, "upper_mark_eV": -1.0}, "Sn 5s": {"electrons_per_atom": 1.9, "centre_eV": -6.2, "lower_mark_eV": -8.3, "upper_mark_eV": -1.6}, "Sn 5p": {"electrons_per_atom": 1.7, "centre_eV": null, "lower_mark_eV": null, "upper_mark_eV": -1.3}, "Te 5s": {"electrons_per_atom": 1.8, "centre_eV": -11.1, "lower_mark_eV": -11.7, "upper_mark_eV": -7.9}, "Te 5p": {"electrons_per_atom": 4.5, "centre_eV": -2.5, "lower_mark_eV": -4.9, "upper_mark_eV": -0.7}, "Se 4p": {"electrons_per_atom": 4.7, "centre_eV": -3.22, "lower_mark_eV": -5.1, "upper_mark_eV": -0.9}}, "shares_within_0.3_eV_of_the_valence_band_top_percent": {"Te 5p": 40, "Se 4p": 23, "Cu 3d": 22, "Y 4d": 6, "Sn 5s": 5, "Sn 5p": 2, "the rest": 3}, "shares_within_0.3_eV_of_the_conduction_band_bottom_percent": {"Sn 5p": 43, "Y 4d": 33, "Te 5p": 8, "Cu 3d": 2, "Se 4p": 1, "Te 5s": 1, "the rest": 13}, "shares_of_the_highest_filled_state_percent": {"Te 5p": 58, "Cu 3d": 18, "Se 4p": 17, "Sn 5p": 4, "the rest": 4}, "shares_of_the_lowest_empty_state_percent": {"Sn 5p": 50, "Y 4d": 26, "Te 5p": 7, "Cu 3d": 2, "Se 4p": 1, "the rest": 14}}, "ground_state": {"method": "r²SCAN+rVV10", "program": "our DFT code", "energy_above_hull_meV_per_atom": 91, "magnetic_order": "none"}, "notes_on_the_results": {"notes": ["Part of Y 4d lies far down, among the s bands, which pull its lower mark down to −10.0 eV, and can pull its centre too, which comes out at −3.14 eV, so neither is given as a value.", "Part of Sn 5p lies far down, among the s bands, which pull its lower mark down to −10.8 eV, and can pull its centre too, which comes out at −4.05 eV, so neither is given as a value."]}, "run_times": {"this_property": ["Our DFT code, r²SCAN+rVV10 single point with density of states (12 atoms, 108 k-points, 1,176-point k-mesh for the density of states): 50 s on 16 vCPUs (AMD EPYC)."]}}